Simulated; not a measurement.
{"formula": "IrAsP", "space_group": "P2_1/c", "property": "Seebeck coefficient against doping and temperature", "of": {"carriers": "holes"}, "method": {"name": "Boltzmann equation at a constant relaxation time, on r²SCAN's bands with spin–orbit coupling", "program": "The DFT code and BoltzTraP2 26.3.1", "known_error": "In our tests on 18 doped crystals with gaps under 1 eV in r²SCAN, it missed 76 measured coefficients by 24 μV/K in the median, and nine in ten by under 100."}, "notes": ["BoltzTraP2 interpolated the bands from 470 k-points that symmetry leaves distinct, and misses further points near the edges by about 1 meV.", "Each mass is that of one parabolic band with as many holes and the same conductivity or Seebeck coefficient. Those are of the holes alone, and count the undoped crystal's own among them.", "The values without an axis are for grains of all orientations side by side. In so low a symmetry the axes are the conductivity's principal ones, which are found anew at each doping and temperature.", "While one sign of carrier conducts, the coefficient depends on how the relaxation time changes with energy, and not on its length. The second set of values has scattering in proportion to the density of states, which in doped crystals missed measurements by more, nearly always falling short, and sometimes had the wrong sign.", "Doping only moves the Fermi level in the static crystal's bands, which is crude at 10²¹ per cm³. Phonon drag and polarons are left out, and whether the crystal can be so doped or so heated isn't calculated."], "caution": "Some of these results are doubtful; see the notes after them.", "structure": {"cell": {"a": 5.946, "b": 5.946, "c": 6.011, "beta": 111.64}, "sites": [["Ir", "4e", 0.2178, 0.0091, 0.2059], ["As", "4e", 0.3425, 0.6208, 0.1338], ["P", "4e", 0.1586, 0.1286, 0.8184]], "relaxed_in": "r²SCAN", "starting_structure": "a calculated one, made by putting other elements into a structure from the Materials Project or the Crystallography Open Database and relaxing it with the learned potential PET-OMat"}, "values": {"net_doping_per_cm3": [1e+18, 1e+19, 1e+20, 1e+21], "seebeck_coefficient_microvolt_per_K": {"300 K": [448, 257, 114, 57], "600 K": [578, 382, 208, 103], "900 K": [569, 469, 283, 139]}, "seebeck_coefficient_with_scattering_by_density_of_states_microvolt_per_K": {"300 K": [380, 192, 56, -11], "600 K": [483, 287, 113, -2], "900 K": [490, 355, 168, 25]}, "seebeck_coefficient_by_axis_microvolt_per_K": {"best conducting": {"300 K": [449, 258, 114, 47], "600 K": [574, 378, 202, 91], "900 K": [591, 459, 272, 129]}, "second": {"300 K": [447, 256, 112, 56], "600 K": [575, 380, 206, 98], "900 K": [587, 464, 278, 132]}, "third": {"300 K": [447, 258, 119, 88], "600 K": [601, 406, 238, 142], "900 K": [468, 511, 329, 176]}}, "conductivity_over_relaxation_time_1e18_per_ohm_m_s": {"300 K": [0.069, 0.67, 6.1, 46], "600 K": [0.06, 0.59, 5.6, 42], "900 K": [0.061, 0.49, 4.7, 36]}, "conductivity_over_relaxation_time_by_axis_1e18_per_ohm_m_s": {"best conducting": {"300 K": [0.1, 1.0, 9.2, 63], "600 K": [0.088, 0.88, 8.2, 56], "900 K": [0.086, 0.7, 6.7, 48]}, "second": {"300 K": [0.08, 0.78, 7.0, 53], "600 K": [0.069, 0.68, 6.4, 47], "900 K": [0.068, 0.56, 5.3, 40]}, "third": {"300 K": [0.024, 0.23, 2.2, 23], "600 K": [0.022, 0.22, 2.2, 23], "900 K": [0.03, 0.22, 2.2, 21]}}, "undoped_seebeck_coefficient_microvolt_per_K": {"600 K": 433, "900 K": 312}, "undoped_seebeck_coefficient_with_scattering_by_density_of_states_microvolt_per_K": {"600 K": 552, "900 K": 356}, "undoped_seebeck_coefficient_by_axis_microvolt_per_K": {"best conducting": {"600 K": 604, "900 K": 424}, "second": {"600 K": 554, "900 K": 400}, "third": {"600 K": -131, "900 K": -34}}, "undoped_conductivity_over_relaxation_time_1e18_per_ohm_m_s": {"600 K": 0.00084, "900 K": 0.031}, "undoped_conductivity_over_relaxation_time_by_axis_1e18_per_ohm_m_s": {"best conducting": {"600 K": 0.0011, "900 K": 0.04}, "second": {"600 K": 0.00089, "900 K": 0.033}, "third": {"600 K": 0.00053, "900 K": 0.021}}, "undoped_carriers_of_each_sign_per_cm3": {"600 K": 1e+16, "900 K": 4.5e+17}, "fermi_level_below_the_valence_band_top_eV": {"300 K": [-0.07, 0.0, 0.1, 0.3], "600 K": [-0.2, -0.08, 0.06, 0.27], "900 K": [-0.37, -0.2, -0.01, 0.23]}, "conductivity_mass_in_electron_masses": {"300 K": [0.41, 0.42, 0.46, 0.61], "600 K": [0.47, 0.48, 0.5, 0.67], "900 K": [0.57, 0.57, 0.6, 0.77]}, "seebeck_mass_in_electron_masses": {"300 K": [0.7, 0.72, 0.91, 1.9], "600 K": [0.96, 0.98, 1.1, 1.9], "900 K": [1.3, 1.3, 1.4, 1.8]}, "highest_power_factor_over_relaxation_time_1e10_W_per_m_K2_s": {"300 K": 15, "600 K": 44, "900 K": 71}, "doping_at_that_power_factor_per_cm3": {"300 K": 1e+21, "600 K": 1e+21, "900 K": 1e+21}, "seebeck_coefficient_at_that_power_factor_microvolt_per_K": {"300 K": 57, "600 K": 103, "900 K": 139}, "with_a_coefficient_of_at_least_100_microvolt_per_K": {"highest_power_factor_over_relaxation_time_1e10_W_per_m_K2_s": {"300 K": 8.3}, "doping_at_that_power_factor_per_cm3": {"300 K": 1e+20}, "seebeck_coefficient_at_that_power_factor_microvolt_per_K": {"300 K": 100}}, "gap_of_these_bands_eV": 0.91}, "ground_state": {"method": "r²SCAN", "program": "dft", "energy_above_hull_meV_per_atom": 0, "magnetic_order": "none"}, "notes_on_the_results": {"notes": ["The undoped crystal's own electrons and holes change the coefficient by 10 μV/K or more up to 10¹⁸ per cm³ at 900 K, and the second set's often at heavier doping and lower temperature too. Those values hang on the gap, and on giving electrons and holes the same relaxation time. r²SCAN usually makes a gap too narrow. HSE06 gives these bands a gap of 1.30 eV.", "The bands have a gap of 0.91 eV, against a gap of 0.93 eV without spin–orbit coupling.", "Within 0.3 eV of their top, the valence bands have maxima at a point near k = (0.4, 0.5, −0.54) (2 valleys), at the zone-boundary point k = (0.5, 0.5, −0.5) (one valley, 0.09 eV lower), at the zone-boundary point k = (0.5, 0, 0) (one valley, 0.20 eV lower), at the zone-boundary point k = (0, 0.5, 0.5) (one valley, 0.21 eV lower) and further off at other points. Here k is in the reciprocal axes of the conventional cell. Valleys with a barrier of under 15 meV between them count as one.", "The undoped values hang on the gap, and the coefficient above all on the assumption that electrons and holes have the same relaxation time. At 600 K they hold only for a perfect crystal, since a real one's defects can outnumber so few carriers. At 300 K the gap is too wide for the sums to give them.", "The highest power factor is sought among the dopings of 10¹⁷ to 10²¹ per cm³ that give the coefficient the carriers' own sign, and leave the Fermi level within 0.5 eV of the gap. At 300, 600 and 900 K it is still rising at one of those limits. At 300 K its coefficient is under 100 μV/K in size, so the carriers' own conduction of heat would leave a poor thermoelectric.", "The remaining notes are on the crystal's structure and ground state.", "At its size, the gap in r²SCAN is typically 20 to 40% too narrow, by our tests, and can be under half the real one."]}, "run_times": {"this_property": ["r²SCAN+SOC single point with band energies, 4 runs (12 atoms, 96 k-points): from 24 s (bands at 65 k-points) to 51 s (bands at 177 k-points) on 16 vCPUs, summing to 2.6 min.", "BoltzTraP2, band interpolation and Boltzmann transport (12 atoms, 8 bands, 470 irreducible k-points): 5 s on 4 vCPUs (AMD EPYC).", "BoltzTraP2, band interpolation and search for valleys (12 atoms, 8 bands, 470 irreducible k-points): 3 s on 4 vCPUs (AMD EPYC).", "Together these used 43 vCPU-minutes."]}}